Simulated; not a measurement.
{"formula": "MnFe4", "space_group": "I4/m", "property": "optical response and colour of a metal", "method": {"name": "r²SCAN", "program": "dft", "known_error": "In our tests on 21 metals, its reflectance near 633 nm missed the measured one by 4 percentage points in the median, but by 19 to 28 in copper, TiN and AuAl₂, and in an earlier test by 38 in VN."}, "notes": ["The spectrum is that of independent particles, without local fields or spin–orbit coupling. The free electrons' damping isn't calculated, but taken as 0.1 eV. The transitions between bands are smeared by 0.1 eV, and their lifetimes, which would smooth peaks and dips, are left out.", "A reflectance is a flat surface's at normal incidence, and the colour is that of its mirror reflection in daylight. They and ε are means over polarisations. The film is free-standing and has that mean ε, and the sunlight is AM1.5G. The sphere is far smaller than the wavelength, and a value for a range is a mean over photon energy. The dip is the lowest clear local minimum from 390 to 750 nm, and its place is only rough.", "These are the figures of the magnetic order that is given, and can change much with that order. The plasma energy and colour can be far off if the moments are false.", "The lowest plasmon is taken as the first energy at which ε₁ rises through zero with an ε₂ under 2, or under 5 if that zero is sharp. The strongest peak of energy loss can lie far higher.", "The remaining notes are on the crystal's structure and ground state.", "r²SCAN puts the magnetic metals Cr, Fe and Co too low in energy beside many of their compounds, so one that has been made can seem unstable, most of all where that element is among its competing phases.", "r²SCAN can give a metal moments that are too large, or that the real one lacks, and can choose the wrong order."], "caution": "The crystal's structure or ground state is in some doubt; see the notes after the results.", "structure": {"cell": {"a": 6.538, "c": 2.895}, "sites": [["Mn", "2a", 0, 0, 0], ["Fe", "8h", 0.1893, 0.3891, 0]], "relaxed_in": "r²SCAN", "starting_structure": "a calculated one from the Alexandria database"}, "values": {"unscreened_plasma_energy_of_free_electrons_eV": 5.74, "least_unscreened_plasma_energy_over_polarisations_eV": 5.49, "polarisation_of_plasmon_and_onset": "along c", "lowest_plasmon_eV": 7.05, "interband_onset_eV": null, "reflectance_percent": {"450 nm": 46, "550 nm": 50, "633 nm": 51, "650 nm": 52}, "permittivity_at_633_nm": {"ε1": -0.95, "ε2": 16}, "dip_in_reflectance": {"wavelength_nm": 440, "reflectance_percent": 46}, "interband_ε2": {"0.5 eV": 42, "0.75 eV": 29, "1 eV": 28, "1.25 eV": 20, "1.5 eV": 16, "2 eV": 15, "3 eV": 15, "5 eV": 6.4}, "plasmonic_quality_−ε1/ε2_at_633_nm": 0.06, "colour_CIELAB": {"L*": 76, "a*": 0, "b*": 3, "C*": 3}, "sunlight_absorbed_by_an_opaque_piece_percent": 40, "daylight_through_a_10_nm_film_percent": 28, "width_of_hyperbolic_range_eV": 0.0, "absorption_of_a_small_sphere_in_water_um2_per_um3": {"400 to 700 nm": 16, "700 to 1350 nm": 6.6}, "mean_interband_ε2_from_800_to_2500_nm": 25}, "ground_state": {"method": "r²SCAN", "program": "dft", "energy_above_hull_meV_per_atom": 84, "magnetic_order": "ferromagnetic"}, "notes_on_the_results": {"notes": ["The free electrons' plasma energy is 5.74 eV (5.5 across c and 6.2 along c). The plasmon is given for light polarised along c, where the crystal conducts best. That polarisation's ε₁ first rises through zero at 2.41 eV, but with an ε₂ of 14 that is too damped to count as a plasmon. The lowest zero that is sharp, or has little loss, is the plasmon at 7.05 eV. By axis, the lowest plasmons are: 6.97 eV (a zero at 2.05 eV is too damped) across c and 7.05 eV (a zero at 2.41 eV is too damped) along c.", "Up to 8 eV, the mean ε₂ of the transitions between bands has a local peak of 5.0 at 7.7 eV. For light polarised along c, the ε₂ of the transitions between bands is already over 1 at 0.3 eV, the lowest energy that is looked at, so no onset is given. A clear window, in which it stays under 1 just above the plasmon, is looked for only where the plasmon lies under 5 eV.", "The absorption of a small sphere of it in water has no strong, clear peak between 0.5 and 5 eV, but rises to 81 μm² per μm³ by 5 eV. The sphere's plasmon needs ε₁ near −3.5 and a small ε₂.", "From 2.05 eV to 2.29 eV, ε₁ is negative for one polarisation and positive for another, and that is the widest of several such stretches. But to count as hyperbolic it has to be larger in size than ε₂ in both, and no such range is 0.05 eV wide. Within that stretch it comes nearest at 2.16 eV, where ε is 0.57 + 16i across c and −0.53 + 15i along c.", "The remaining notes are on the crystal's structure and ground state.", "The crystal's relaxation moved far from the starting structure."]}, "run_times": {"this_property": ["r²SCAN single point with independent-particle optics (5 atoms, 1,536 k-points, 95 bands, k·p interpolation between the k-points, spin-polarised): 4.0 min on 4 vCPUs (AMD EPYC)."]}}